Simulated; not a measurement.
{"formula": "Ag2TeO3", "space_group": "P2_1/c", "property": "point defect", "of": {"defect": "C on O's site", "site": ["O", "4e", 0.2424, 0.531, 0.1799]}, "method": {"name": "r²SCAN supercell at one k-point, searched from several starting structures in PBEsol, corrected for its size, and set against HSE06's band edges", "program": "VASP 6.6.1, with our DFT code for the band edges and the permittivity, and pydefect 0.10.1 for the correction", "known_error": "Twenty-four acceptors' levels were 0.26 eV from measured ones on average, and mostly too deep; formation energies were 0.5 eV off for Schottky and Frenkel pairs, nearly all in halides, and a like calculation of neutral oxygen vacancies was 0.8 eV off."}, "notes": ["The band edges are HSE06's, by our DFT code, 3.1 eV apart. Aligned by the mean electrostatic potential, HSE06's valence-band top lies 0.80 eV below r²SCAN's, and its conduction-band bottom 0.32 eV above r²SCAN's, whose gap is 2.00 eV with the supercell's settings. These values leave out spin–orbit coupling, which narrows the ground state's gap by 0.03 eV. Unless it is said below, a deep level stays put while those edges move, so its depth changes by that edge's shift.", "Only the nearest neighbours are listed, so longer bonds may be left out.", "The remaining notes are on the crystal's structure and ground state.", "r²SCAN puts Cu's and Ag's filled d levels too high, so such a compound's gap is typically 0.8 to 1.5 eV too narrow, and can close."], "caution": "Some of these results are doubtful; see the notes after them.", "structure": {"cell": {"a": 4.912, "b": 10.467, "c": 7.149, "beta": 93.43}, "sites": [["Ag", "4e", 0.2635, 0.0737, 0.3861], ["Ag", "4e", 0.2625, 0.7521, 0.8867], ["Te", "4e", 0.2427, 0.0978, 0.8642], ["O", "4e", 0.1409, 0.611, 0.6277], ["O", "4e", 0.2424, 0.531, 0.1799], ["O", "4e", 0.2753, 0.2377, 0.6997]], "relaxed_in": "r²SCAN", "starting_structure": "a measured one from the Crystallography Open Database"}, "values": {"stable_charges": null, "transition_levels": null, "formation_energy_with_fermi_level_at_valence_band_top_eV": null, "formation_energy_with_fermi_level_in_mid_gap_eV": null}, "ground_state": {"method": "r²SCAN", "program": "our DFT code", "energy_above_hull_meV_per_atom": 32, "magnetic_order": "none"}, "notes_on_the_results": {"notes": ["Charges from +2 to −2 were calculated, in a supercell of 96 atoms whose images lie 11.8 Å apart. There, at one mean-value k-point, away from Γ, VASP relaxed 18 defect structures with PBEsol, and then, with r²SCAN, the best at each charge that the defect held. A relaxation stops, often at its first step in the second functional, once it is predicted to gain under 4 meV more in the first or 8 meV in the second, and that gain is counted. One that runs out of steps may have up to 50 meV left. The size correction (after Kumagai and Oba) uses a static permittivity of 10.0 to 13.6 by axis. Of three sites it is on the one that is lowest at a charge of −2, by 0.33 and 0.85 eV in PBEsol. Its other charges were started only there, and on another site its levels may differ.", "The defect's levels aren't settled, since at a charge of +2 and +1 the whole cell rearranged. Started from the same rearrangement, the perfect supercell gains nothing that matters in PBEsol, so the rearrangement is the defect's own, and reaches too far for this cell.", "The study goes on without counting those runs of the defect, so none of the numbers below is settled. As the Fermi level rises through the gap, the defect's charge goes from +2 to +1, then 0, then −2. (+2/+1) lies 0.62 eV above the valence-band top and 2.50 eV below the conduction-band bottom. (+1/0) lies 1.03 eV above the valence-band top and 2.09 eV below the conduction-band bottom. (0/−2) isn't settled: at a charge of −1, the search for a trapped hole found only one that has at most a quarter of its orbital on any one atom, and whose depth this method can't give. Such a carrier can still be a small polaron that one atom shares with its neighbours. By r²SCAN or r²SCAN+rVV10, with the self-interaction taken out, most that we examined had over two thirds of their orbital on seven atoms. Whatever that state's energy, the charges 0 and −2 cross 1.70 eV above the valence-band top and 1.42 eV below the conduction-band bottom. The charge of 0 may not be stable at all, since the state at a charge of −1 may lie lower.", "At a charge of −2, it has 1 Te at 2.04 Å and 4 Ag at 2.12 to 2.22 Å, where O had 1 Te at 1.89 Å, and lies 0.4 Å off the site, and one Ag atom has moved 1.2 Å towards the defect's site. At a charge of 0, it has 4 Ag at 2.07 to 2.23 Å and 1 Te at 2.11 Å, where O had 1 Te at 1.89 Å, and one Ag atom has moved 1.2 Å towards the defect's site. At a charge of +1, with one unpaired electron and 49% of the atoms' spin on one C and two Ag, it has 4 Ag at 2.10 to 2.24 Å and 1 Te at 2.14 Å, where O had 1 Te at 1.89 Å, and one Ag atom has moved 0.9 Å towards the defect's site. At a charge of +2, it has 4 Ag at 2.10 to 2.23 Å and 1 Te at 2.19 Å, where O had 1 Te at 1.89 Å, and one Ag atom has moved 0.8 Å towards the defect's site.", "Formation energy, not settled: 7.39 eV with the Fermi level in mid-gap (5.75 eV at the valence-band top and 4.56 eV at the conduction-band bottom), with chemical potentials, counted from the elements at 0 K, of −2.58 eV for C and −0.84 eV for O, in equilibrium with solid TeO₂ from the Materials Project, solid Ag₁₃O₆Te (structure by analogy), solid AgTeO₃ from the Materials Project and solid Ag₂CO₃ from the Materials Project. By these energies the crystal can't form from O₂ at 1000 K and 1 bar (−1.10 eV for O), so, of the growths that its competing phases allow, the one that needs the least of that gas is taken, whether or not it is the best. These energies put the crystal 32 meV per atom above its competing phases of other formulas, so it is taken as level with them, which narrows the chemical potentials' range or fixes them.", "At a charge of +1 the defect can capture an electron from the conduction-band bottom, which frees 2.09 eV. Its luminescence isn't settled, since its levels aren't, so these numbers are only for information. The atoms then move, by 11.4 amu^½ Å in mass-weighted distance, and give 0.47 eV to phonons, so the emission peaks at 1.62 eV. Of that relaxation, 0.16 eV is the correction for the cell's size, mostly for the ions' polarisation beyond it. The motion and its forces are only those within the cell. By the forces that set off that motion, the phonons' mean energy is 32 meV, and so the Huang–Rhys factor is 15. That makes the band 0.29 eV wide at half its height in the cold, and 0.39 eV at 300 K. The two states' parabolas cross 1.4 eV up, which is the classical barrier to capture without light. Any error in HSE06's gap passes into these energies.", "At a charge of +2, +1, 0 and −1 at least one starting structure didn't settle, or rearranged the whole cell, and is left out.", "These further numbers aren't settled. States at a charge of +2 and +1 aren't counted, since the whole cell rearranged. A state at a charge of −1 isn't counted, since a carrier might trap itself more deeply. If they are counted, then by r²SCAN's own states, at +2, +1, 0, −1 and −2, (+2/−1) lies 1.54 eV below the conduction-band bottom, (−1/−2) lies 1.20 eV below the conduction-band bottom and the uncounted state at a charge of +1 misses being stable by 0.67 eV. The formation energy in mid-gap is then 7.26 eV, under the conditions of growth that favour the defect most. At a charge of −1 the search for a trapped hole found one that is bound by 1.60 eV, but only 17% of it lies on its leading atom. The distortion that traps the hole costs 0.48 eV, so that its light would peak at 1.04 eV."]}, "run_times": {"this_property": ["Our DFT code, r²SCAN single point (24 atoms, 36 k-points): 12 s on 4 vCPUs (AMD EPYC 9R45).", "Our DFT code, HSE06 single point with band energies (24 atoms, 45 k-points, bands at 1 k-point): 5.6 min on 16 vCPUs (AMD EPYC).", "Our DFT code, r²SCAN single point with band energies (24 atoms, 72 k-points, bands at 4 k-points): 14 s on 16 vCPUs (AMD EPYC).", "Our DFT code, r²SCAN DFPT Γ-point phonons, permittivity and Born charges with their ground state (24 atoms, 48 k-points, further k-points of its own for the field's response): 2.0 min on 16 vCPUs (Intel Xeon).", "pydefect, finite-size charge corrections, 26 runs: 2 to 4 s each on 4 vCPUs (AMD EPYC), summing to 64 s.", "Its runs, timed or not, include those on the perfect crystal, and any on an element, but not those behind its hull of competing phases."]}}